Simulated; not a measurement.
{"formula": "La2MoO6", "space_group": "I4_1/acd", "property": "dielectric response", "method": {"name": "r²SCAN perturbation theory, at 0 K", "program": "dft", "known_error": "In our tests against measurements, in r²SCAN, electronic permittivities under 5, in transition metals' compounds, were typically 10% off (4 crystals), and static ones under 20 were 4% off (85, mostly measured at room temperature)."}, "notes": ["The indices and the reflectance, at normal incidence, hold well below the gap and above the vibrations, and the polarisability is by Clausius and Mossotti's relation. A single permittivity is a mean over directions, and the single index and the reflectance follow from the mean electronic permittivity. The principal indices are listed lowest first, and the birefringence is their spread.", "Tensors have x along a and y in the plane of a and b, and a Born tensor is that of the atom at its site's listed position, with a row for each direction of the field. An element's sites are numbered in the structure's order.", "The listed frequencies are harmonic, at Γ and transverse, with each degenerate set given once. Stability away from Γ wasn't calculated.", "The remaining notes are on the crystal's structure and ground state.", "In a wide-gap oxide of Ti, V, Nb, Ta, Mo or W, the gap in r²SCAN is typically 0 to 15% below the measured edge of absorption, by our tests."], "values": {"static_permittivity": 14.9, "electronic_permittivity": 4.21, "ionic_permittivity": 10.7, "refractive_index": 2.05, "principal_refractive_indices": [2.046, 2.046, 2.065], "birefringence": 0.019, "reflectance_below_the_gap": 0.119, "electronic_polarisability_Å3_per_formula_unit": 16.7, "static_permittivity_tensor": [[15.5, 0, 0], [0, 15.5, 0], [0, 0, 13.6]], "electronic_permittivity_tensor": [[4.19, 0, 0], [0, 4.19, 0], [0, 0, 4.26]], "born_charges_e": [{"site": "La", "mean": 4.29, "tensor": [[4.33, 0.32, 0], [-0.5, 4.31, 0], [0, 0, 4.24]]}, {"site": "Mo", "mean": 4.77, "tensor": [[4.82, 0, 0], [0, 4.82, 0], [0, 0, 4.68]]}, {"site": "O1", "mean": -2.74, "tensor": [[-2.91, 0, 0], [0, -2.91, 0.19], [0, 0.11, -2.39]]}, {"site": "O2", "mean": -1.97, "tensor": [[-1.9, 0.59, 0.86], [0.59, -1.92, -0.88], [0.92, -0.94, -2.09]]}], "infrared_active_frequencies_cm-1": [51, 78, 87, 116, 129, 141, 202, 233, 250, 268, 279, 287, 296, 311, 335, 367, 440, 762, 799, 849], "permittivity_that_each_adds": [0.0, 0.05, 2.33, 0.14, 0.01, 2.04, 0.01, 0.03, 0.02, 1.71, 0.0, 1.39, 0.14, 1.23, 0.21, 0.01, 0.74, 0.46, 0.0, 0.19], "other_optical_frequencies_cm-1": [62, 77, 105, 114, 122, 124, 127, 130, 133, 133, 134, 134, 145, 145, 175, 186, 204, 207, 224, 234, 243, 243, 256, 257, 261, 279, 289, 292, 304, 305, 320, 332, 334, 364, 367, 367, 425, 426, 426, 426, 432, 433, 533, 534, 534, 535, 536, 756, 757, 762, 799, 870, 870, 886, 886, 916], "highest_polar_longitudinal_frequency_cm-1": 916}, "structure": {"origin_choice": 2, "cell": {"a": 5.799, "c": 32.122}, "sites": [["La", "16d", 0, 0.25, 0.0385], ["Mo", "8a", 0, 0.25, 0.375], ["O", "16e", 0.2441, 0, 0.25], ["O", "32g", 0.1667, 0.0816, 0.8398]], "relaxed_in": "r²SCAN", "starting_structure": "a calculated one from the Materials Project"}, "ground_state": {"method": "r²SCAN", "program": "dft", "energy_above_hull_meV_per_atom": 0, "magnetic_order": "none"}, "notes_on_the_results": {"notes": ["Of the 10.7 that the ions add to the mean permittivity, 2.33 comes from the vibration at 87 cm⁻¹ (kinetic energy 49% O, 26% Mo and 24% La), 2.04 from that at 141 cm⁻¹ (36% La, 36% Mo and 28% O) and 1.71 from that at 268 cm⁻¹ (94% O). The polar vibrations' mean frequency, weighted by what each adds and taken over inverse squares, is 148 cm⁻¹.", "The lowest optical vibration's kinetic energy is 85% La and 11% O, and the highest one's 77% O and 23% Mo.", "The structure's symmetry forbids piezoelectricity."]}, "run_times": {"this_property": ["r²SCAN DFPT Γ-point phonons, permittivity and Born charges with their ground state (36 atoms, 25 k-points): 67 min on 16 vCPUs (Intel Xeon)."]}}